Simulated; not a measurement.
{"formula": "Ba(OH)2·H2O", "space_group": "Pmc2_1", "property": "orbital make-up of the electronic states", "method": {"name": "r²SCAN+rVV10, with Löwdin's projections of the states", "program": "our DFT code", "known_error": "In our tests on 61 crystals, our DFT code and VASP agreed within 0.05 eV on a centre and 1 point on a share nine times in ten, but another choice of orbitals often changes a share by 10 to 60% of itself, and typically moves a centre by 0.1 eV, or by 0.3 for an early metal's d and 0.7 for a metal's p."}, "notes": ["Our DFT code projects the states on free atoms' orbitals, made orthogonal by Löwdin's method, and our own script averages over energy, so counts and shares are approximate.", "A shell's centre is the mean energy of the middle 80% of its filled states, over all its element's atoms, and its marks are the means around their 10% and 90% points. Its count includes its share of the bonds, so a formally empty shell has one too.", "What a shell has below the lowest energy that is counted, as in the 2s bands of N, O and F, is left out, so its count can be short.", "Energies are from the valence-band top, and states are counted down to −12 eV, or −17 for Ba 5p. A shell may have gaps between its marks, so its centre is a mean and needn't be a level. Weight in a distant band can pull a mark far out, and the centre too.", "The shares of the highest filled and the lowest empty state are means over any states that are degenerate with them. Those within 0.3 eV can differ, since a flatter band nearby can outweigh that state.", "The empty d shell of Ba is projected on for the shares, and not for the counts.", "The d shell of Ba is wide enough to take in part of the neighbours' states, so its weight in the filled states can be too high.", "These states are calculated without spin–orbit coupling, which would split Ba 5p.", "The remaining notes are on the crystal's structure and ground state.", "A crystal with this formula and space group has been made, but this one began from another, predicted structure, and needn't have the same arrangement of atoms.", "The gap in r²SCAN+rVV10 is typically 20 to 30% too narrow, by our tests."], "caution": "Some of these results are doubtful; see the notes after them.", "values": {"filled_shells": {"Ba 5p": {"electrons_per_atom": 5.9, "centre_eV": -10.12, "lower_mark_eV": -10.5, "upper_mark_eV": -9.3}, "O 2p": {"electrons_per_atom": 5.2, "centre_eV": -2.34, "lower_mark_eV": -6.3, "upper_mark_eV": -0.5}, "H 1s": {"electrons_per_atom": 0.3, "centre_eV": -5.78, "lower_mark_eV": -7.4, "upper_mark_eV": -3.6}}, "shares_within_0.3_eV_of_the_valence_band_top_percent": {"O 2p": 92, "Ba 5d": 3, "the rest": 4}, "shares_within_0.3_eV_of_the_conduction_band_bottom_percent": {"Ba 5d": 17, "H 1s": 16, "O 2p": 6, "the rest": 62}, "shares_of_the_highest_filled_state_percent": {"O 2p": 95, "Ba 5d": 1, "the rest": 4}, "shares_of_the_lowest_empty_state_percent": {"H 1s": 15, "Ba 5d": 14, "O 2p": 4, "the rest": 66}}, "structure": {"cell": {"a": 3.974, "b": 6.872, "c": 5.82}, "sites": [["Ba", "2a", 0, 0.1813, 0], ["O", "2a", 0, 0.2771, 0.5017], ["O", "2b", 0.5, 0.0128, 0.7416], ["O", "2b", 0.5, 0.4727, 0.9461], ["H", "2b", 0.5, 0.0965, 0.6082], ["H", "2b", 0.5, 0.4788, 0.7795], ["H", "4c", 0.1992, 0.3662, 0.4844]], "relaxed_in": "r²SCAN+rVV10", "starting_structure": "a calculated one from the Alexandria database"}, "ground_state": {"method": "r²SCAN+rVV10", "program": "our DFT code", "energy_above_hull_meV_per_atom": 2, "magnetic_order": "none"}, "notes_on_the_results": {"notes": ["The highest energy at which Ba 5p holds most of the states is −9.67 eV, and the next band begins 2.00 eV above that.", "The rest of the states lies in shells that aren't named, such as most elements' outer s, or in no orbital, as between the atoms. At the conduction-band bottom it is so large that the named shells are a poor description. Most metals' empty p shells aren't projected on, so their neighbours' counts and shares take in part of that weight."]}, "run_times": {"this_property": ["Our DFT code, r²SCAN+rVV10 single point with density of states, 2 runs (16 atoms, 140 k-points, 1,120-point k-mesh for the density of states): 31 to 44 s each on 16 vCPUs (Intel Xeon).", "Of these, the runs added for the analysis of the shells (methods run: r²SCAN+rVV10) used 8.3 vCPU-minutes.", "Of these, the runs added for the analysis of the band edges (methods run: r²SCAN+rVV10) used 12 vCPU-minutes.", "A calculation may also rest on runs that weren't added for it."]}}